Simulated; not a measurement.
{"formula": "AgHg5O6", "space_group": "P-1", "property": "refractive index and optical absorption", "method": {"name": "r²SCAN+rVV10 by independent particles, moved to HSE06's gap, without excitons, local fields, phonons or spin–orbit coupling", "program": "dft", "known_error": "We have no test on magnets, and in our tests on 54 other crystals with direct gaps over 1.2 eV, it missed the refractive index measured below the gap by 3% on average."}, "notes": ["The onsets share the error of HSE06's gap. We have no test on such magnets, and in our tests on 44 magnetic insulators of 3d metals HSE06 missed the measured gap by 0.7 eV on average.", "The remaining notes are on the crystal's structure and ground state.", "Without a U, the gap in r²SCAN+rVV10 of a compound with moments on an open d shell can be several times too narrow.", "r²SCAN+rVV10 can choose the wrong magnetic order, or give one to a crystal that really has none."], "caution": "Some of these results are doubtful; see the notes after them.", "values": {"refractive_index_at_long_wavelengths": 2.57, "electronic_permittivity": 6.63, "refractive_index_at_589_nm": 2.76, "refractive_index_at_589_nm_by_polarisation": {"at 46° from c": 2.56, "at 40° from b": 2.68, "at 50° from b": 3.02}, "birefringence_at_long_wavelengths": 0.32, "birefringence_at_589_nm": 0.452, "abbe_number": null, "onset_of_direct_absorption_at_1_per_μm_eV": 1.66, "onset_above_band_gap_eV": 0.28, "onset_of_direct_absorption_at_10_per_μm_eV": 1.73, "direct_absorption_at_589_nm_per_μm": 5.2, "efficiency_of_an_ideal_solar_cell_0.5_μm_thick_by_direct_absorption_percent": 23.5}, "structure": {"cell": {"a": 5.914, "b": 5.986, "c": 6.136, "alpha": 93.5, "beta": 118.62, "gamma": 100.91}, "sites": [["Ag", "1a", 0, 0, 0], ["Hg", "1h", 0.5, 0.5, 0.5], ["Hg", "2i", 0.1717, 0.5166, 0.8533], ["Hg", "2i", 0.3367, 0.0068, 0.6748], ["O", "2i", 0.0295, 0.789, 0.6977], ["O", "2i", 0.314, 0.2567, 0.0233], ["O", "2i", 0.3526, 0.7595, 0.3208]], "relaxed_in": "r²SCAN+rVV10", "starting_structure": "a calculated one from the Alexandria database"}, "ground_state": {"method": "r²SCAN+rVV10", "program": "dft", "energy_above_hull_meV_per_atom": 40, "magnetic_order": "antiferromagnetic"}, "notes_on_the_results": {"notes": ["Every transition is moved up by 0.96 eV, which makes the least direct gap 1.53 eV, as in HSE06. The band gap in HSE06 is 1.38 eV, and without phonons nothing is absorbed between the two.", "The transition across r²SCAN+rVV10's least direct gap is forbidden or nearly so: its Kane energy 2|p|²/m is under 0.01 eV. The first transition at that point whose mean Kane energy is 1 eV or more lies 3.04 eV higher.", "The polarisations' onsets lie close together: their spread, from where one reaches 1 per μm to where all do, is 0.02 eV.", "Up to 9 eV, the mean ε₂, smoothed by 0.1 eV, has peaks of 2.0 at 1.8 eV, 4.2 at 3.0 eV, 5.4 at 6.1 eV and 4.8 at 7.4 eV.", "Light of 589 nm lies above the direct gap, so the index there is the real part of a complex one, which we haven't tested and which can change fast with the wavelength. The mean index rises by 0.2839 from 656 to 486 nm, for an Abbe number of 6.2, which doesn't count, since the crystal absorbs at or near those wavelengths.", "Sunlight (AM1.5G) offers 33.6 mA/cm² above the band gap of 1.38 eV, of which a film 500 nm thick on a mirror, with no reflection at its front, absorbs 23.8 by direct transitions. With only the radiative loss of a perfect absorber with that gap, a film's efficiency would be 23.5%. That is as uncertain as the absorption near the edge.", "The shift exceeds the gap that it corrects, so the strength of the absorption near the edge is uncertain. Where that absorption is strong, the index is uncertain too, even at long wavelengths. In a magnet one shift for all transitions is crude, and those within an ion's own shell, which colour many such crystals, are missing. Local fields would lower the index and the absorption most for light polarised perpendicular to its layers. In our tests on four layered semiconductors, that index less the one within the layers was 0.2 to 0.6 too high, so a large birefringence may be half the real one, and a small one many times too small or of the wrong sign. If p, d or f levels of Hg form a band edge, spin–orbit coupling mixes them, which can brighten a weak or forbidden transition, though not one that parity forbids.", "The remaining notes are on the crystal's structure and ground state.", "The crystal's relaxation began in space group C2/m with 12 atoms in the primitive cell, and didn't keep that symmetry."]}, "run_times": {"this_property": ["HSE06 single point with band energies (24 atoms, 18 k-points, bands at 9 k-points, spin-polarised): 50 s on 16 vCPUs (AMD EPYC).", "r²SCAN+rVV10 single point with independent-particle optics (24 atoms, 120 k-points, 232 bands, k·p interpolation between the k-points, spin-polarised): 4.2 min on 16 vCPUs (Intel Xeon).", "r²SCAN+rVV10 single point with independent-particle optics (24 atoms, 120 k-points, 1 k-point for the optics, 32 empty bands, spin-polarised): 2.4 min on 16 vCPUs (Intel Xeon).", "Together these used 2.0 vCPU-hours."]}}